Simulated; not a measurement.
{"material": "amorphous W₅₀B₂₇Ta₁₅Si₈", "nominal_atomic_percent": {"B": 27.0, "Si": 8.0, "Ta": 15.0, "W": 50.0}, "how_its_cells_were_made": "The learned potential PET-MAD-S 1.6 cooled 6 melts of about 100 atoms (starting temperature 4500 K) at 120 K/ps, with its pressure corrected to DFT's, to 45% of their starting temperature, and then to 300 K in a few ps. VASP, in r²SCAN at one k-point, without spin, then relaxed each glass's atoms and volume at 0 K. So fast a quench leaves more disorder than a real glass has, and the composition may really crystallise or unmix.", "cells": 6, "density": {"method": "The volume that VASP's r²SCAN gave after the learned potential's quench.", "known_error": "Against 31 measured amorphous metals it was 3% high on average, and its root-mean-square error in a change was 9%.", "g_per_cm3": 15.2}, "resistivity": {"method": "Calculated by the Kubo–Greenwood formula, in r²SCAN without spin, by our plane-wave PAW DFT code, at 500 eV on a shifted 3×3×3 mesh. The formula's delta function is broadened to a half-width of 0.1 eV at 1/e of its height. The cells' conductivities are averaged over the axes and then over the cells. The structure is VASP's relaxed one, with no thermal motion, so the temperature enters only by the Fermi function. Spin–orbit coupling, localisation beyond the cell, and a real sample's impurities, voids and surfaces are left out.", "known_error": "It narrowly missed our bar on 93 measured amorphous metals with under 40% of Mn, Fe and Co. It was about 10% low on average, and the root-mean-square error of the logarithm was 26% (32% among films), against 53% for one constant. By a split made afterwards, the 71 that are based on transition metals give 21% against 28%, with 83% of clearly different pairs in the right order, where our bar is 85%. All ten that measure over 300 µΩ cm came out at 0.4 to 0.7 of that. Only one of the 93 held nitrogen, and none was a boride or phosphide of an early transition metal.", "numerical_tests": "In tests on other cells, a 4×4×4 mesh moved seven resistivities by −2 to +7%. In PBEsol, 200 atoms moved three glasses' by about 1%, and raised a better conductor's by 19%. Our own sum on VASP's matrix elements agreed within 3% in three cells, in r²SCAN and PBEsol.", "cautions": ["Some of these results are doubtful; see the notes after them."], "at_300_k_microohm_cm": 181.0, "its_standard_error_over_the_cells": 3.0, "by_cell_microohm_cm": {"1": 179.0, "2": 191.0, "3": 185.0, "4": 172.0, "5": 183.0, "6": 179.0}, "at_other_broadenings_microohm_cm": {"0.05 eV": 188.0, "0.2 eV": 175.0, "0.4 eV": 163.0}, "notes_on_the_results": {"cautions": ["In cells 1, 2, 4, 5 and 6, the program found no broadening at which the conductivity is level at 300 K.", "Among the checked alloys that were calculated at 100 to 200 µΩ cm, one constant did as well as this method (22%), so a small difference from another such alloy may not be real."]}}, "thermal_conductivity": {"method": "The electrons' part is from the same Kubo–Greenwood sums, in r²SCAN without spin, by our plane-wave PAW DFT code. The vibrations' part is by the harmonic theory of Allen and Feldman, in r²SCAN without spin, by our plane-wave PAW DFT code. That relaxed the atoms of cells 1 and 2 again, and found the force constants by perturbation theory, at 500 eV and Γ with the levels smeared by 0.2 eV. They were interpolated to 4×4×4 wavevectors, and the theory's delta function was given a standard deviation of 0.56 to 0.57 meV. The structure is frozen at every temperature. Anharmonicity and the long free paths of sound waves are left out.", "known_error": "It failed our check on 17 totals from laboratories, with a root-mean-square error of the logarithm of 44%, against 42% for a guess from one resistivity for all. Without one paper's three Fe–Sn films, whose values are indirect, those are 27 and 39%. By a split made afterwards, the seven non-magnetic ones, all bulk glasses of Zr or Pd, give 9 and 15%, but are too few to judge by. The electrons' part has the resistivity's error. In five non-magnetic glasses the vibrations' part was 0.4 to 0.8 of what the measured total leaves after the Wiedemann–Franz law. Only room temperature was compared.", "total_at_300_k_w_per_m_k": 4.57, "electrons_part_at_300_k_w_per_m_k": 4.06, "their_lorenz_number_v2_per_k2": 2.45e-08, "vibrations_part_at_300_k_w_per_m_k": 0.51, "total_by_temperature_w_per_m_k": {"100 K": 1.76, "150 K": 2.49, "200 K": 3.19, "250 K": 3.88, "300 K": 4.57, "400 K": 5.96, "500 K": 7.39, "600 K": 8.84}}, "thermopower": {"method": "The same Kubo–Greenwood sums, in r²SCAN without spin, by our plane-wave PAW DFT code.", "known_error": "It isn't converged in the mesh or the broadening, and halving or doubling that flipped its sign in about a third of 270 alloys. In three papers' nine glasses, eight of them based on Ca or Ga, its sign was right, and its root-mean-square error was 4 µV/K, against 6 for guessing zero. It didn't follow their changes with composition.", "at_300_k_microvolt_per_k": 1.3, "its_standard_error_over_the_cells": 2.0, "at_other_broadenings_microvolt_per_k": {"0.05 eV": 5.6, "0.2 eV": -1.2}}, "density_of_states": {"method": "Our sums over the same levels, in r²SCAN without spin, by our plane-wave PAW DFT code, each broadened by exp(−x²/s²) with s = 0.15 eV, and counting both spins.", "known_error": "It wasn't checked against measurements. A measured Sommerfeld coefficient is larger than the bare one, by the electrons' coupling to vibrations and spins.", "at_the_fermi_level_per_ev_and_atom": 0.44, "bare_sommerfeld_coefficient_mj_per_k2_and_mole_of_atoms": 1.0, "by_depth_below_the_fermi_level_per_ev_and_atom": {"0.5 eV": 0.49, "1 eV": 0.56, "1.5 eV": 0.66, "2 eV": 0.74, "2.5 eV": 0.81, "3 eV": 0.83, "3.5 eV": 0.81, "4 eV": 0.71, "4.5 eV": 0.63, "5 eV": 0.51, "5.5 eV": 0.42, "6 eV": 0.36, "6.5 eV": 0.33, "7 eV": 0.25, "7.5 eV": 0.11, "8 eV": 0.16}}, "thermodynamics": {"method": "Our harmonic sums over the modes of cells 1 and 2, in r²SCAN without spin, by our plane-wave PAW DFT code, at constant volume and with no part for electrons or spins.", "known_error": "They weren't checked against measurements. They leave out anharmonicity, expansion, the glass transition and the configurational entropy.", "heat_capacity_j_per_g_k": {"100 K": 0.101, "150 K": 0.129, "200 K": 0.147, "250 K": 0.16, "300 K": 0.169, "400 K": 0.181, "500 K": 0.187, "600 K": 0.191}, "vibrational_entropy_at_300_k_j_per_k_and_mole_of_atoms": 28.0, "zero_point_energy_mev_per_atom": 49.5}, "run_times": ["r²SCAN ground state and Kubo–Greenwood sums in our DFT code, 6 runs (100 atoms): 140 to 192 s each on 16 vCPUs (AMD EPYC).", "r²SCAN relaxation, perturbation theory and Allen–Feldman sums in our DFT code, 2 runs (100 atoms): 539 to 543 s each on 16 vCPUs (AMD EPYC)."]}